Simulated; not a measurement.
{"formula": "HfZrO4", "space_group": "P-1", "property": "electric field gradients and quadrupole couplings", "method": {"name": "r²SCAN", "program": "dft", "known_error": "In our tests on 74 crystals, 83 quadrupole couplings of various elements lay typically 10% from the measured ones, and within 25% four times in five, though small ones can be far off."}, "notes": ["The gradients are for atoms at rest. Vzz is the tensor's principal value of largest size. A coupling is the size of eQVzz/h, for the isotope's tabulated quadrupole moment Q (Stone, IAEA, INDC(NDS)-0833, 2021). A site's number counts its element's sites in the structure's order.", "Spin–orbit coupling is left out, which can move the gradients at and beside Hf. In our tests it moved some heavy elements' by next to nothing, and Bi's in Bi₂Se₃ by over half.", "The remaining notes are on the crystal's structure and ground state.", "The gap in r²SCAN is typically 20 to 30% too narrow, by our tests."], "caution": "Some of these results are doubtful; see the notes after them.", "structure": {"cell": {"a": 5.134, "b": 5.204, "c": 5.313, "alpha": 89.89, "beta": 80.57, "gamma": 89.85}, "sites": [["Hf", "2i", 0.223, 0.4588, 0.2084], ["Zr", "2i", 0.2246, 0.0427, 0.7095], ["O", "2i", 0.0505, 0.7553, 0.9783], ["O", "2i", 0.052, 0.7404, 0.4781], ["O", "2i", 0.429, 0.1673, 0.3436], ["O", "2i", 0.4319, 0.3343, 0.8448]], "relaxed_in": "r²SCAN", "starting_structure": "an ordered model of a disordered alloy, made by putting other elements into a structure from the Materials Project or the Crystallography Open Database and relaxing it with the learned potential PET-OMat"}, "values": {"sites": {"Hf": {"Vzz_1e21_V_per_m2": 12.4, "asymmetry": 0.15, "isotope": "177Hf", "quadrupole_coupling_size_MHz": 1014, "highest_NQR_line_MHz": 217}, "Zr": {"Vzz_1e21_V_per_m2": 5.62, "asymmetry": 0.06, "isotope": "91Zr", "quadrupole_coupling_size_MHz": 23.9, "highest_NQR_line_MHz": 7.17}, "O1": {"Vzz_1e21_V_per_m2": 1.26, "asymmetry": 0.65, "Vzz_axis": "at 59° to its shortest bond (to Hf)", "isotope": "17O", "quadrupole_coupling_size_MHz": 0.78, "highest_NQR_line_MHz": 0.219}, "O2": {"Vzz_1e21_V_per_m2": 1.02, "asymmetry": 0.93, "Vzz_axis": "at 66° to its shortest bond (to Hf)", "isotope": "17O", "quadrupole_coupling_size_MHz": 0.63, "highest_NQR_line_MHz": 0.168}, "O3": {"Vzz_1e21_V_per_m2": 1.25, "asymmetry": 0.6, "Vzz_axis": "towards a neighbouring Hf", "isotope": "17O", "quadrupole_coupling_size_MHz": 0.773, "highest_NQR_line_MHz": 0.218}, "O4": {"Vzz_1e21_V_per_m2": -1.04, "asymmetry": 0.94, "Vzz_axis": "at 80° to its shortest bond (to Hf)", "isotope": "17O", "quadrupole_coupling_size_MHz": 0.646, "highest_NQR_line_MHz": 0.172}}}, "ground_state": {"method": "r²SCAN", "program": "dft", "energy_above_hull_meV_per_atom": 0, "magnetic_order": "none"}, "notes_on_the_results": {"notes": ["By Löwdin's projections, O1's p orbital along the axis of Vzz holds 1.67 electrons, and the two across it 1.68 each on average; O3's p orbital along the axis of Vzz holds 1.63 electrons, and the two across it 1.68 each on average; O4's p orbital along the axis of Vzz holds 1.70 electrons, and the two across it 1.65 each on average. These counts move charge from anions to cations, so they compare only between sites with like neighbours, and to about 0.03 electron. In our tests an imbalance of under 0.2 electron followed the gradient poorly.", "Where the asymmetry is near 1, Vzz's sign and axis say little."]}, "run_times": {"this_property": ["r²SCAN single point with electric field gradients (12 atoms, 280 k-points): 9 s on 16 vCPUs (AMD EPYC).", "r²SCAN single point (12 atoms, 280 k-points): 12 s on 16 vCPUs (AMD EPYC).", "Together these used 5.6 vCPU-minutes."]}}